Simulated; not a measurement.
{"formula": "TlLa5Se8", "space_group": "I-4", "property": "electric field gradients and quadrupole couplings", "method": {"name": "r²SCAN+rVV10", "program": "dft", "known_error": "In our tests on 74 crystals, 83 quadrupole couplings of various elements lay typically 10% from the measured ones, and within 25% four times in five, though small ones can be far off."}, "notes": ["The gradients are for atoms at rest. Vzz is the tensor's principal value of largest size. A coupling is the size of eQVzz/h, for the isotope's tabulated quadrupole moment Q (Stone, IAEA, INDC(NDS)-0833, 2021). A site's number counts its element's sites in the structure's order.", "Spin–orbit coupling is left out, which can move the gradients at and beside Tl. In our tests it moved some heavy elements' by next to nothing, and Bi's in Bi₂Se₃ by over half.", "We haven't compared a gradient at Tl with measurement, so the known error doesn't cover it.", "The remaining notes are on the crystal's structure and ground state.", "The gap in r²SCAN+rVV10 is typically 20 to 30% too narrow, by our tests."], "values": {"sites": {"Tl": {"Vzz_1e21_V_per_m2": 7.31, "asymmetry": 0.0}, "La1": {"Vzz_1e21_V_per_m2": 2.26, "asymmetry": 0.0, "Vzz_axis": "along c", "isotope": "139La", "quadrupole_coupling_size_MHz": 11.2, "highest_NQR_line_MHz": 2.41}, "La2": {"Vzz_1e21_V_per_m2": 6.79, "asymmetry": 0.59, "Vzz_axis": "towards a neighbouring Se", "isotope": "139La", "quadrupole_coupling_size_MHz": 33.8, "highest_NQR_line_MHz": 6.99}, "Se1": {"Vzz_1e21_V_per_m2": -3.62, "asymmetry": 0.42}, "Se2": {"Vzz_1e21_V_per_m2": -3.58, "asymmetry": 0.48}}}, "structure": {"cell": {"a": 9.161, "c": 9.053}, "sites": [["Tl", "2a", 0, 0, 0], ["La", "2c", 0, 0.5, 0.25], ["La", "8g", 0.1327, 0.2523, 0.6297], ["Se", "8g", 0.0749, 0.1811, 0.3111], ["Se", "8g", 0.0777, 0.3353, 0.9495]], "relaxed_in": "r²SCAN+rVV10", "starting_structure": "a calculated one from the Materials Project"}, "ground_state": {"method": "r²SCAN+rVV10", "program": "dft", "energy_above_hull_meV_per_atom": 0, "magnetic_order": "none"}, "run_times": {"this_property": ["r²SCAN+rVV10 single point with electric field gradients (14 atoms, 96 k-points): 50 s on 4 vCPUs (Intel Xeon)."]}}